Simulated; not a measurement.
{"formula": "SrMnAl11", "space_group": "C2/m", "property": "altermagnetism and spin splitting", "method": {"name": "r²SCAN", "program": "dft", "known_error": "Its classing of a given order agreed with a second analysis for all 137 antiferromagnets in our tests, so it is as sure as the calculated order and structure."}, "notes": ["The remaining notes are on the crystal's structure and ground state.", "r²SCAN can give a metal moments that are too large, or that the real one lacks, and can choose the wrong order."], "values": {"is_altermagnet": false, "largest_spin_moment_within_a_sphere_μB": 2.84}, "structure": {"cell": {"a": 5.235, "b": 12.893, "c": 7.193, "beta": 110.56}, "sites": [["Sr", "2a", 0, 0, 0], ["Mn", "2d", 0, 0.5, 0.5], ["Al", "2c", 0, 0, 0.5], ["Al", "4e", 0.25, 0.25, 0], ["Al", "8j", 0.1108, 0.3873, 0.2361], ["Al", "8j", 0.1884, 0.1746, 0.3606]], "relaxed_in": "r²SCAN", "starting_structure": "a calculated one from the Alexandria database"}, "ground_state": {"method": "r²SCAN", "program": "dft", "energy_above_hull_meV_per_atom": 41, "magnetic_order": "antiferromagnetic"}, "notes_on_the_results": {"notes": ["In the calculated order, spins are parallel out to 5.24 Å, and opposed in all of the Mn–Mn pairs at 6.96 Å and in none at 7.19 Å. The real crystal's pattern can be another.", "It isn't an altermagnet, since a translation takes one spin's atoms to the other's, which makes the two spins' bands the same at every k-point. None of the orders that were searched is one."]}}